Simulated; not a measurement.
{"material": "amorphous Zr₀.₈Sn₀.₂O₂ on 4H-SiC", "family": "amorphous insulators on GaN and silicon carbide", "design": {"channel": "4H-SiC", "host": "Zr", "guest": "Sn", "share": 0.2, "nitrogen": 0}, "what": "one periodic stack of amorphous Zr₀.₈Sn₀.₂O₂ and 4H-SiC(0001), with two interfaces", "formula": "Sn6Zr24C120H24O72Si120", "method": "Quenched from the melt with the learned potential PET-MAD, and partly relaxed in r²SCAN with the channel's inner planes held. The barriers use this stack's line-up, HSE06 edges for the channel, and dielectric-dependent PBE0 edges for the vibrating glass. The channel is two mirrored halves, whose backs are capped with hydrogen and face each other across a gap.", "check_against_measurements": {"summary": "Barriers for holes were compared with 18 photoemission values from three groups, mostly of simple oxides on GaN. A change of insulator within one group's values was 0.63 eV off, against 1.03 eV for predicting no change, but among the metal oxides alone it was hardly better than predicting no change. Barriers for electrons failed the same check (1.6 eV off, no better than no change), and oxynitrides, the interface's own dipole and the other properties are unchecked.", "properties": {"barrier for holes": {"bar": "missed, with an error in a change of 0.63 eV, where 0.5 was allowed and predicting no change gives 1.03", "least_change_taken_as_resolved": "0.65 eV"}}, "failed": {"barrier for electrons": "an error in a change of 1.63 eV, against a bar of 0.50 and 1.60 for predicting no change"}}, "known_limit": "Against 12 measured cases on GaN and SiC, ten of this method's conduction edges were within about 0.8 eV, as often high as low. MgO's was about 3 eV too low, and that of an oxide of Al and Ti 1.5 eV too high. So a change in the barrier for electrons between insulators was no better than predicting none.", "caveats": ["By our own rule, a cell is partly crystallised if its cations' strongest Bragg peak is over half a perfect crystal's. Glassy ones have 0.15 to 0.4 of it, and some lie between.", "The hybrid's gaps of these glasses can miss those of real films by about 2 eV either way. Silica's is 9.9 eV against a measured 8.9 (Afanas'ev and Stesmans, 2000), and MgO's barriers on GaN are 2.3 eV for holes and 0.1 for electrons, against a measured 1.2 and 2.8 (Supardan and colleagues, 2019)."], "quench_ps": 13.8, "partly_crystallised": false, "strongest_bragg_peak_of_the_cations": 0.292, "barriers_ev": {"electrons": null, "holes": null}, "r2scan_gap_at_one_k_point_ev": 0.013, "largest_force_left_ev_angstrom": 0.095, "structure_from_learned_potential": {"lattice_angstrom": [[9.228, 5.328, 0.0], [-9.228, 5.328, 0.0], [0.0, 0.0, 43.92]], "sites_fractional": [["Si", 0.0032, 0.5041, 0.6243], ["Si", 0.1666, 0.8378, 0.6253], ["Si", 0.9976, 0.0036, 0.6244], ["Si", 0.1691, 0.3384, 0.6243], ["Si", 0.3365, 0.6713, 0.623], ["Si", 0.3305, 0.1689, 0.6238], ["Si", 0.501, 0.4994, 0.6248], ["Si", 0.667, 0.8392, 0.6228], ["Si", 0.4994, 0.0043, 0.6242], ["Si", 0.6686, 0.3359, 0.6248], ["Si", 0.8339, 0.6698, 0.625], ["Si", 0.8338, 0.1692, 0.6243], ["C", 0.1674, 0.6708, 0.6098], ["C", 0.3318, 0.0025, 0.6096], ["C", 0.1652, 0.1701, 0.6097], ["C", 0.3356, 0.5022, 0.6096], ["C", 0.5001, 0.8382, 0.609], ["C", 0.5009, 0.3333, 0.6098], ["C", 0.6667, 0.6686, 0.6102], ["C", 0.8347, 0.0048, 0.6087], ["C", 0.6678, 0.1696, 0.6098], ["C", 0.8351, 0.503, 0.6101], ["C", 0.9996, 0.8367, 0.6102], ["C", 0.0018, 0.3368, 0.6099], ["Si", 0.1665, 0.6675, 0.567], ["Si", 0.3328, 0.0002, 0.567], ["Si", 0.1662, 0.1672, 0.5669], ["Si", 0.3338, 0.5, 0.5669], ["Si", 0.4999, 0.8344, 0.5666], ["Si", 0.5003, 0.333, 0.567], ["Si", 0.6667, 0.6667, 0.5672], ["Si", 0.8338, 0.0011, 0.5665], ["Si", 0.6667, 0.1671, 0.567], ["Si", 0.8336, 0.5005, 0.5671], ["Si", 0.9998, 0.8339, 0.5672], ["Si", 0.0003, 0.3338, 0.5669], ["C", 0.1667, 0.5, 0.5524], ["C", 0.3333, 0.8333, 0.5524], ["C", 0.1667, 1.0, 0.5524], ["C", 0.3333, 0.3333, 0.5524], ["C", 0.5, 0.6667, 0.5524], ["C", 0.5, 0.1667, 0.5524], ["C", 0.6667, 0.5, 0.5524], ["C", 0.8333, 0.8333, 0.5524], ["C", 0.6667, 1.0, 0.5524], ["C", 0.8333, 0.3333, 0.5524], ["C", 0.0, 0.6667, 0.5524], ["C", 0.0, 0.1667, 0.5524], ["Si", 0.1667, 0.5, 0.5093], ["Si", 0.3333, 0.8333, 0.5093], ["Si", 0.1667, 1.0, 0.5093], ["Si", 0.3333, 0.3333, 0.5093], ["Si", 0.5, 0.6667, 0.5093], ["Si", 0.5, 0.1667, 0.5093], ["Si", 0.6667, 0.5, 0.5093], ["Si", 0.8333, 0.8333, 0.5093], ["Si", 0.6667, 1.0, 0.5093], ["Si", 0.8333, 0.3333, 0.5093], ["Si", 0.0, 0.6667, 0.5093], ["Si", 0.0, 0.1667, 0.5093], ["C", 0.1667, 0.6667, 0.4949], ["C", 0.3333, 0.0, 0.4949], ["C", 0.1667, 0.1667, 0.4949], ["C", 0.3333, 0.5, 0.4949], ["C", 0.5, 0.8333, 0.4949], ["C", 0.5, 0.3333, 0.4949], ["C", 0.6667, 0.6667, 0.4949], ["C", 0.8333, 0.0, 0.4949], ["C", 0.6667, 0.1667, 0.4949], ["C", 0.8333, 0.5, 0.4949], ["C", 0.0, 0.8333, 0.4949], ["C", 0.0, 0.3333, 0.4949], ["Si", 0.1667, 0.6667, 0.452], ["Si", 0.3333, 0.0, 0.452], ["Si", 0.1667, 0.1667, 0.452], ["Si", 0.3333, 0.5, 0.452], ["Si", 0.5, 0.8333, 0.452], ["Si", 0.5, 0.3333, 0.452], ["Si", 0.6667, 0.6667, 0.452], ["Si", 0.8333, 0.0, 0.452], ["Si", 0.6667, 0.1667, 0.452], ["Si", 0.8333, 0.5, 0.452], ["Si", 0.0, 0.8333, 0.452], ["Si", 0.0, 0.3333, 0.452], ["C", 1.0, 0.5, 0.4378], ["C", 0.1667, 0.8333, 0.4378], ["C", 0.0, 0.0, 0.4378], ["C", 0.1667, 0.3333, 0.4378], ["C", 0.3333, 0.6667, 0.4378], ["C", 0.3333, 0.1667, 0.4378], ["C", 0.5, 0.5, 0.4378], ["C", 0.6667, 0.8333, 0.4378], ["C", 0.5, 1.0, 0.4378], ["C", 0.6667, 0.3333, 0.4378], ["C", 0.8333, 0.6667, 0.4378], ["C", 0.8333, 0.1667, 0.4378], ["Si", 1.0, 0.5, 0.3946], ["Si", 0.1667, 0.8333, 0.3946], ["Si", 0.0, 0.0, 0.3946], ["Si", 0.1667, 0.3333, 0.3946], ["Si", 0.3333, 0.6667, 0.3946], ["Si", 0.3333, 0.1667, 0.3946], ["Si", 0.5, 0.5, 0.3946], ["Si", 0.6667, 0.8333, 0.3946], ["Si", 0.5, 1.0, 0.3946], ["Si", 0.6667, 0.3333, 0.3946], ["Si", 0.8333, 0.6667, 0.3946], ["Si", 0.8333, 0.1667, 0.3946], ["C", 0.1667, 0.6667, 0.3803], ["C", 0.3333, 0.0, 0.3803], ["C", 0.1667, 0.1667, 0.3803], ["C", 0.3333, 0.5, 0.3803], ["C", 0.5, 0.8333, 0.3803], ["C", 0.5, 0.3333, 0.3803], ["C", 0.6667, 0.6667, 0.3803], ["C", 0.8333, 0.0, 0.3803], ["C", 0.6667, 0.1667, 0.3803], ["C", 0.8333, 0.5, 0.3803], ["C", 0.0, 0.8333, 0.3803], ["C", 0.0, 0.3333, 0.3803], ["H", 0.1667, 0.6667, 0.3559], ["H", 0.3333, 0.0, 0.3559], ["H", 0.1667, 0.1667, 0.3559], ["H", 0.3333, 0.5, 0.3559], ["H", 0.5, 0.8333, 0.3559], ["H", 0.5, 0.3333, 0.3559], ["H", 0.6667, 0.6667, 0.3559], ["H", 0.8333, 0.0, 0.3559], ["H", 0.6667, 0.1667, 0.3559], ["H", 0.8333, 0.5, 0.3559], ["H", 0.0, 0.8333, 0.3559], ["H", 0.0, 0.3333, 0.3559], ["Si", 0.0029, 0.507, 0.0017], ["Si", 0.1702, 0.8394, 0.0014], ["Si", 0.0055, 0.0072, 0.9979], ["Si", 0.1652, 0.338, 0.9992], ["Si", 0.3369, 0.6733, 0.9988], ["Si", 0.3348, 0.1736, 0.9999], ["Si", 0.5065, 0.5053, 0.9991], ["Si", 0.6697, 0.8338, 0.9971], ["Si", 0.5037, 0.0048, 0.999], ["Si", 0.6715, 0.3366, 0.0006], ["Si", 0.8382, 0.6714, 0.0006], ["Si", 0.8345, 0.1708, 0.9993], ["C", 0.1707, 0.6715, 0.0152], ["C", 0.3374, 0.0069, 0.0141], ["C", 0.1685, 0.1727, 0.0143], ["C", 0.336, 0.5039, 0.0128], ["C", 0.5052, 0.8374, 0.0134], ["C", 0.5031, 0.3372, 0.0145], ["C", 0.6708, 0.6711, 0.0141], ["C", 0.835, 0.0022, 0.0125], ["C", 0.6688, 0.1692, 0.0146], ["C", 0.8358, 0.5046, 0.0153], ["C", 0.0024, 0.8392, 0.0146], ["C", 0.0008, 0.3378, 0.0148], ["Si", 0.1677, 0.6674, 0.0575], ["Si", 0.3344, 0.0015, 0.057], ["Si", 0.1668, 0.1676, 0.057], ["Si", 0.3338, 0.5006, 0.0564], ["Si", 0.5014, 0.8341, 0.0565], ["Si", 0.5003, 0.3339, 0.0571], ["Si", 0.6673, 0.6677, 0.0569], ["Si", 0.8333, 0.9999, 0.0561], ["Si", 0.6668, 0.1666, 0.0571], ["Si", 0.8335, 0.5007, 0.0577], ["Si", 0.0001, 0.8347, 0.0572], ["Si", 0.0001, 0.3338, 0.0573], ["C", 0.1667, 0.5, 0.0715], ["C", 0.3333, 0.8333, 0.0715], ["C", 0.1667, 1.0, 0.0715], ["C", 0.3333, 0.3333, 0.0715], ["C", 0.5, 0.6667, 0.0715], ["C", 0.5, 0.1667, 0.0715], ["C", 0.6667, 0.5, 0.0715], ["C", 0.8333, 0.8333, 0.0715], ["C", 0.6667, 1.0, 0.0715], ["C", 0.8333, 0.3333, 0.0715], ["C", 0.0, 0.6667, 0.0715], ["C", 0.0, 0.1667, 0.0715], ["Si", 0.1667, 0.5, 0.1147], ["Si", 0.3333, 0.8333, 0.1147], ["Si", 0.1667, 1.0, 0.1147], ["Si", 0.3333, 0.3333, 0.1147], ["Si", 0.5, 0.6667, 0.1147], ["Si", 0.5, 0.1667, 0.1147], ["Si", 0.6667, 0.5, 0.1147], ["Si", 0.8333, 0.8333, 0.1147], ["Si", 0.6667, 1.0, 0.1147], ["Si", 0.8333, 0.3333, 0.1147], ["Si", 0.0, 0.6667, 0.1147], ["Si", 0.0, 0.1667, 0.1147], ["C", 0.1667, 0.6667, 0.129], ["C", 0.3333, 0.0, 0.129], ["C", 0.1667, 0.1667, 0.129], ["C", 0.3333, 0.5, 0.129], ["C", 0.5, 0.8333, 0.129], ["C", 0.5, 0.3333, 0.129], ["C", 0.6667, 0.6667, 0.129], ["C", 0.8333, 0.0, 0.129], ["C", 0.6667, 0.1667, 0.129], ["C", 0.8333, 0.5, 0.129], ["C", 0.0, 0.8333, 0.129], ["C", 0.0, 0.3333, 0.129], ["Si", 0.1667, 0.6667, 0.172], ["Si", 0.3333, 0.0, 0.172], ["Si", 0.1667, 0.1667, 0.172], ["Si", 0.3333, 0.5, 0.172], ["Si", 0.5, 0.8333, 0.172], ["Si", 0.5, 0.3333, 0.172], ["Si", 0.6667, 0.6667, 0.172], ["Si", 0.8333, 0.0, 0.172], ["Si", 0.6667, 0.1667, 0.172], ["Si", 0.8333, 0.5, 0.172], ["Si", 0.0, 0.8333, 0.172], ["Si", 0.0, 0.3333, 0.172], ["C", 1.0, 0.5, 0.1862], ["C", 0.1667, 0.8333, 0.1862], ["C", 0.0, 0.0, 0.1862], ["C", 0.1667, 0.3333, 0.1862], ["C", 0.3333, 0.6667, 0.1862], ["C", 0.3333, 0.1667, 0.1862], ["C", 0.5, 0.5, 0.1862], ["C", 0.6667, 0.8333, 0.1862], ["C", 0.5, 1.0, 0.1862], ["C", 0.6667, 0.3333, 0.1862], ["C", 0.8333, 0.6667, 0.1862], ["C", 0.8333, 0.1667, 0.1862], ["Si", 1.0, 0.5, 0.2293], ["Si", 0.1667, 0.8333, 0.2293], ["Si", 0.0, 0.0, 0.2293], ["Si", 0.1667, 0.3333, 0.2293], ["Si", 0.3333, 0.6667, 0.2293], ["Si", 0.3333, 0.1667, 0.2293], ["Si", 0.5, 0.5, 0.2293], ["Si", 0.6667, 0.8333, 0.2293], ["Si", 0.5, 1.0, 0.2293], ["Si", 0.6667, 0.3333, 0.2293], ["Si", 0.8333, 0.6667, 0.2293], ["Si", 0.8333, 0.1667, 0.2293], ["C", 0.1667, 0.6667, 0.2437], ["C", 0.3333, 0.0, 0.2437], ["C", 0.1667, 0.1667, 0.2437], ["C", 0.3333, 0.5, 0.2437], ["C", 0.5, 0.8333, 0.2437], ["C", 0.5, 0.3333, 0.2437], ["C", 0.6667, 0.6667, 0.2437], ["C", 0.8333, 0.0, 0.2437], ["C", 0.6667, 0.1667, 0.2437], ["C", 0.8333, 0.5, 0.2437], ["C", 0.0, 0.8333, 0.2437], ["C", 0.0, 0.3333, 0.2437], ["H", 0.1667, 0.6667, 0.268], ["H", 0.3333, 0.0, 0.268], ["H", 0.1667, 0.1667, 0.268], ["H", 0.3333, 0.5, 0.268], ["H", 0.5, 0.8333, 0.268], ["H", 0.5, 0.3333, 0.268], ["H", 0.6667, 0.6667, 0.268], ["H", 0.8333, 0.0, 0.268], ["H", 0.6667, 0.1667, 0.268], ["H", 0.8333, 0.5, 0.268], ["H", 0.0, 0.8333, 0.268], ["H", 0.0, 0.3333, 0.268], ["Zr", 0.2364, 0.0008, 0.8228], ["O", 0.8373, 0.6696, 0.6622], ["O", 0.0685, 0.2788, 0.905], ["Zr", 0.2106, 0.6771, 0.8727], ["O", 0.5192, 0.2157, 0.9002], ["O", 0.6454, 0.6806, 0.7021], ["Zr", 0.9702, 0.3474, 0.9344], ["Zr", 0.3765, 0.0536, 0.6925], ["O", 0.2412, 0.8162, 0.9107], ["Zr", 0.2135, 0.5334, 0.6922], ["O", 0.6756, 0.3382, 0.9639], ["O", 0.4719, 0.7854, 0.7704], ["O", 0.5287, 0.5113, 0.9625], ["O", 0.6444, 0.3457, 0.85], ["O", 0.8327, 0.5096, 0.7089], ["O", 0.7838, 0.1996, 0.8399], ["O", 0.4977, 0.2539, 0.7127], ["O", 0.5571, 0.95, 0.891], ["O", 0.5254, 0.159, 0.7685], ["O", 0.1906, 0.0213, 0.7112], ["Zr", 0.5255, 0.3386, 0.936], ["O", 0.084, 0.7887, 0.7495], ["O", 0.6819, 0.3449, 0.6622], ["O", 0.3392, 0.688, 0.9623], ["O", 0.7712, 0.2183, 0.7308], ["Zr", 0.0039, 0.7165, 0.6969], ["Zr", 0.6032, 0.036, 0.7471], ["Zr", 0.9643, 0.288, 0.8644], ["O", 0.3528, 0.323, 0.9087], ["Zr", 0.4229, 0.8451, 0.9298], ["O", 0.5496, 0.4945, 0.7415], ["Zr", 0.4696, 0.361, 0.8672], ["O", 0.8214, 0.2669, 0.8982], ["O", 0.1151, 0.0387, 0.8988], ["Sn", 0.6222, 0.2697, 0.8074], ["O", 0.7371, 0.8194, 0.893], ["Sn", 0.4121, 0.2762, 0.7571], ["O", 0.506, 0.5513, 0.8557], ["Sn", 0.7254, 0.6999, 0.9309], ["O", 0.6399, 0.5118, 0.909], ["O", 0.8747, 0.9111, 0.7775], ["Sn", 0.9845, 0.5849, 0.8107], ["O", 0.3363, 0.6656, 0.6595], ["Zr", 0.1684, 0.186, 0.9306], ["O", 0.4912, 0.0171, 0.6607], ["Zr", 0.8561, 0.0251, 0.8109], ["Zr", 0.2507, 0.7436, 0.7532], ["O", 0.9432, 0.09, 0.8559], ["O", 0.268, 0.2955, 0.7291], ["O", 0.8404, 0.1879, 0.9626], ["O", 0.3127, 0.1647, 0.6609], ["Zr", 0.0448, 0.9569, 0.7515], ["Zr", 0.4881, 0.8881, 0.8118], ["O", 0.1756, 0.8227, 0.852], ["Zr", 0.957, 0.3373, 0.762], ["O", 0.8234, 0.3801, 0.7887], ["O", 0.1677, 0.8377, 0.965], ["Sn", 0.5434, 0.6836, 0.74], ["Zr", 0.0432, 0.6974, 0.9332], ["O", 0.8508, 0.674, 0.9631], ["O", 0.01, 0.5027, 0.662], ["O", 0.0184, 0.9294, 0.8293], ["O", 0.3805, 0.7318, 0.8423], ["O", 0.8361, 0.182, 0.6614], ["O", 0.1451, 0.3354, 0.9619], ["O", 0.3394, 0.6086, 0.7283], ["O", 0.6628, 0.871, 0.8328], ["O", 0.3158, 0.183, 0.8454], ["O", 0.6666, 0.9024, 0.727], ["O", 0.1585, 0.6727, 0.7095], ["O", 0.1744, 0.3451, 0.6622], ["O", 0.3355, 0.1932, 0.9625], ["O", 0.0508, 0.5414, 0.9066], ["O", 0.4031, 0.9352, 0.7264], ["O", 0.9246, 0.751, 0.9071], ["O", 0.031, 0.3772, 0.7153], ["O", 0.6854, 0.043, 0.7883], ["Zr", 0.959, 0.9131, 0.8736], ["O", 0.6684, 0.8191, 0.9594], ["O", 0.1634, 0.8425, 0.6624], ["Zr", 0.1522, 0.1802, 0.6946], ["O", 0.4919, 0.0671, 0.8315], ["O", 0.6761, 0.8625, 0.6586], ["O", 0.9735, 0.0768, 0.72], ["Sn", 0.5491, 0.7458, 0.8693], ["Zr", 0.8451, 0.3326, 0.6909], ["O", 0.2283, 0.0887, 0.7777], ["O", 0.3834, 0.6749, 0.8996], ["O", 0.5021, 0.0021, 0.9622], ["Zr", 0.6281, 0.4816, 0.6963], ["O", 0.5028, 0.361, 0.7973], ["O", 0.0012, 0.5164, 0.9643], ["O", 0.9092, 0.8141, 0.7161], ["O", 0.104, 0.5455, 0.774], ["O", 0.9916, 0.2186, 0.7898], ["Zr", 0.8049, 0.9013, 0.6944], ["O", 0.99, 0.0114, 0.6616], ["Zr", 0.6279, 0.1513, 0.8743], ["O", 0.5029, 0.4797, 0.6612], ["O", 0.0242, 0.0246, 0.9615], ["O", 0.2952, 0.8626, 0.7936], ["O", 0.069, 0.4927, 0.8452]]}, "structure_after_r2scan": {"lattice_angstrom": [[9.228, 5.328, 0.0], [-9.228, 5.328, 0.0], [0.0, 0.0, 43.92]], "sites_fractional": [["Si", 0.0004, 0.4991, 0.6243], ["Si", 0.1657, 0.8328, 0.6252], ["Si", 0.9956, 0.9983, 0.6245], ["Si", 0.167, 0.3326, 0.6245], ["Si", 0.3347, 0.6669, 0.6233], ["Si", 0.3284, 0.1638, 0.6245], ["Si", 0.4993, 0.495, 0.6251], ["Si", 0.6647, 0.8341, 0.6232], ["Si", 0.4986, 0.0004, 0.6242], ["Si", 0.666, 0.3316, 0.6246], ["Si", 0.8333, 0.6673, 0.625], ["Si", 0.8319, 0.1651, 0.6239], ["C", 0.1651, 0.6657, 0.6099], ["C", 0.3302, 0.9981, 0.6097], ["C", 0.163, 0.165, 0.6099], ["C", 0.3334, 0.4975, 0.6098], ["C", 0.498, 0.8336, 0.6091], ["C", 0.4979, 0.3282, 0.6099], ["C", 0.6645, 0.664, 0.6103], ["C", 0.8318, 0.9995, 0.6089], ["C", 0.6655, 0.1655, 0.6095], ["C", 0.8326, 0.4991, 0.6103], ["C", 0.9988, 0.8328, 0.6101], ["C", 1.0, 0.3323, 0.6099], ["Si", 0.1665, 0.667, 0.567], ["Si", 0.333, 0.9999, 0.567], ["Si", 0.1662, 0.1667, 0.567], ["Si", 0.3338, 0.4997, 0.567], ["Si", 0.5, 0.834, 0.5667], ["Si", 0.5, 0.3326, 0.5671], ["Si", 0.6666, 0.6662, 0.5673], ["Si", 0.8338, 0.0006, 0.5666], ["Si", 0.6667, 0.1668, 0.5669], ["Si", 0.8336, 0.5003, 0.5672], ["Si", 0.0002, 0.8336, 0.5672], ["Si", 0.0005, 0.3335, 0.567], ["C", 0.1667, 0.5, 0.5524], ["C", 0.3333, 0.8333, 0.5524], ["C", 0.1667, 1.0, 0.5524], ["C", 0.3333, 0.3333, 0.5524], ["C", 0.5, 0.6667, 0.5524], ["C", 0.5, 0.1667, 0.5524], ["C", 0.6667, 0.5, 0.5524], ["C", 0.8333, 0.8333, 0.5524], ["C", 0.6667, 1.0, 0.5524], ["C", 0.8333, 0.3333, 0.5524], ["C", 0.0, 0.6667, 0.5524], ["C", 0.0, 0.1667, 0.5524], ["Si", 0.1667, 0.5, 0.5093], ["Si", 0.3333, 0.8333, 0.5093], ["Si", 0.1667, 1.0, 0.5093], ["Si", 0.3333, 0.3333, 0.5093], ["Si", 0.5, 0.6667, 0.5093], ["Si", 0.5, 0.1667, 0.5093], ["Si", 0.6667, 0.5, 0.5093], ["Si", 0.8333, 0.8333, 0.5093], ["Si", 0.6667, 1.0, 0.5093], ["Si", 0.8333, 0.3333, 0.5093], ["Si", 0.0, 0.6667, 0.5093], ["Si", 0.0, 0.1667, 0.5093], ["C", 0.1667, 0.6667, 0.4949], ["C", 0.3333, 0.0, 0.4949], ["C", 0.1667, 0.1667, 0.4949], ["C", 0.3333, 0.5, 0.4949], ["C", 0.5, 0.8333, 0.4949], ["C", 0.5, 0.3333, 0.4949], ["C", 0.6667, 0.6667, 0.4949], ["C", 0.8333, 0.0, 0.4949], ["C", 0.6667, 0.1667, 0.4949], ["C", 0.8333, 0.5, 0.4949], ["C", 0.0, 0.8333, 0.4949], ["C", 0.0, 0.3333, 0.4949], ["Si", 0.1667, 0.6667, 0.452], ["Si", 0.3333, 0.0, 0.452], ["Si", 0.1667, 0.1667, 0.452], ["Si", 0.3333, 0.5, 0.452], ["Si", 0.5, 0.8333, 0.452], ["Si", 0.5, 0.3333, 0.452], ["Si", 0.6667, 0.6667, 0.452], ["Si", 0.8333, 0.0, 0.452], ["Si", 0.6667, 0.1667, 0.452], ["Si", 0.8333, 0.5, 0.452], ["Si", 0.0, 0.8333, 0.452], ["Si", 0.0, 0.3333, 0.452], ["C", 1.0, 0.5, 0.4378], ["C", 0.1667, 0.8333, 0.4378], ["C", 0.0, 0.0, 0.4378], ["C", 0.1667, 0.3333, 0.4378], ["C", 0.3333, 0.6667, 0.4378], ["C", 0.3333, 0.1667, 0.4378], ["C", 0.5, 0.5, 0.4378], ["C", 0.6667, 0.8333, 0.4378], ["C", 0.5, 1.0, 0.4378], ["C", 0.6667, 0.3333, 0.4378], ["C", 0.8333, 0.6667, 0.4378], ["C", 0.8333, 0.1667, 0.4378], ["Si", 1.0, 0.5, 0.3946], ["Si", 0.1667, 0.8333, 0.3946], ["Si", 0.0, 0.0, 0.3946], ["Si", 0.1667, 0.3333, 0.3946], ["Si", 0.3333, 0.6667, 0.3946], ["Si", 0.3333, 0.1667, 0.3946], ["Si", 0.5, 0.5, 0.3946], ["Si", 0.6667, 0.8333, 0.3946], ["Si", 0.5, 1.0, 0.3946], ["Si", 0.6667, 0.3333, 0.3946], ["Si", 0.8333, 0.6667, 0.3946], ["Si", 0.8333, 0.1667, 0.3946], ["C", 0.1667, 0.6667, 0.3803], ["C", 0.3333, 0.0, 0.3803], ["C", 0.1667, 0.1667, 0.3803], ["C", 0.3333, 0.5, 0.3803], ["C", 0.5, 0.8333, 0.3803], ["C", 0.5, 0.3333, 0.3803], ["C", 0.6667, 0.6667, 0.3803], ["C", 0.8333, 0.0, 0.3803], ["C", 0.6667, 0.1667, 0.3803], ["C", 0.8333, 0.5, 0.3803], ["C", 0.0, 0.8333, 0.3803], ["C", 0.0, 0.3333, 0.3803], ["H", 0.1667, 0.6667, 0.3559], ["H", 0.3333, 0.0, 0.3559], ["H", 0.1667, 0.1667, 0.3559], ["H", 0.3333, 0.5, 0.3559], ["H", 0.5, 0.8333, 0.3559], ["H", 0.5, 0.3333, 0.3559], ["H", 0.6667, 0.6667, 0.3559], ["H", 0.8333, 0.0, 0.3559], ["H", 0.6667, 0.1667, 0.3559], ["H", 0.8333, 0.5, 0.3559], ["H", 0.0, 0.8333, 0.3559], ["H", 0.0, 0.3333, 0.3559], ["Si", 0.0014, 0.5032, 0.0014], ["Si", 0.1687, 0.8364, 0.0009], ["Si", 0.0042, 0.0041, 0.9981], ["Si", 0.1641, 0.3345, 0.9987], ["Si", 0.335, 0.669, 0.9988], ["Si", 0.3336, 0.1706, 0.9999], ["Si", 0.506, 0.5026, 0.9986], ["Si", 0.6682, 0.8307, 0.9969], ["Si", 0.5018, 0.0005, 0.9986], ["Si", 0.67, 0.3336, 0.0004], ["Si", 0.8373, 0.6684, 0.0008], ["Si", 0.8336, 0.1685, 0.9991], ["C", 0.1682, 0.6678, 0.0151], ["C", 0.3353, 0.0031, 0.014], ["C", 0.1667, 0.1692, 0.0143], ["C", 0.3344, 0.4995, 0.0127], ["C", 0.5027, 0.8331, 0.0135], ["C", 0.5012, 0.334, 0.0145], ["C", 0.6689, 0.6677, 0.0141], ["C", 0.8325, 0.9987, 0.0125], ["C", 0.6661, 0.1648, 0.0145], ["C", 0.8339, 0.5006, 0.0152], ["C", 0.0005, 0.8358, 0.0148], ["C", 0.9995, 0.3344, 0.0147], ["Si", 0.1676, 0.6672, 0.0574], ["Si", 0.3345, 0.0013, 0.0569], ["Si", 0.1669, 0.1675, 0.0569], ["Si", 0.3339, 0.5001, 0.0563], ["Si", 0.5015, 0.8339, 0.0564], ["Si", 0.5005, 0.334, 0.057], ["Si", 0.6674, 0.6676, 0.0568], ["Si", 0.8332, 0.9997, 0.0561], ["Si", 0.6668, 0.1664, 0.057], ["Si", 0.8337, 0.5004, 0.0575], ["Si", 0.0004, 0.8346, 0.0572], ["Si", 0.0004, 0.3337, 0.0572], ["C", 0.1667, 0.5, 0.0715], ["C", 0.3333, 0.8333, 0.0715], ["C", 0.1667, 1.0, 0.0715], ["C", 0.3333, 0.3333, 0.0715], ["C", 0.5, 0.6667, 0.0715], ["C", 0.5, 0.1667, 0.0715], ["C", 0.6667, 0.5, 0.0715], ["C", 0.8333, 0.8333, 0.0715], ["C", 0.6667, 1.0, 0.0715], ["C", 0.8333, 0.3333, 0.0715], ["C", 0.0, 0.6667, 0.0715], ["C", 0.0, 0.1667, 0.0715], ["Si", 0.1667, 0.5, 0.1147], ["Si", 0.3333, 0.8333, 0.1147], ["Si", 0.1667, 1.0, 0.1147], ["Si", 0.3333, 0.3333, 0.1147], ["Si", 0.5, 0.6667, 0.1147], ["Si", 0.5, 0.1667, 0.1147], ["Si", 0.6667, 0.5, 0.1147], ["Si", 0.8333, 0.8333, 0.1147], ["Si", 0.6667, 1.0, 0.1147], ["Si", 0.8333, 0.3333, 0.1147], ["Si", 0.0, 0.6667, 0.1147], ["Si", 0.0, 0.1667, 0.1147], ["C", 0.1667, 0.6667, 0.129], ["C", 0.3333, 0.0, 0.129], ["C", 0.1667, 0.1667, 0.129], ["C", 0.3333, 0.5, 0.129], ["C", 0.5, 0.8333, 0.129], ["C", 0.5, 0.3333, 0.129], ["C", 0.6667, 0.6667, 0.129], ["C", 0.8333, 0.0, 0.129], ["C", 0.6667, 0.1667, 0.129], ["C", 0.8333, 0.5, 0.129], ["C", 0.0, 0.8333, 0.129], ["C", 0.0, 0.3333, 0.129], ["Si", 0.1667, 0.6667, 0.172], ["Si", 0.3333, 0.0, 0.172], ["Si", 0.1667, 0.1667, 0.172], ["Si", 0.3333, 0.5, 0.172], ["Si", 0.5, 0.8333, 0.172], ["Si", 0.5, 0.3333, 0.172], ["Si", 0.6667, 0.6667, 0.172], ["Si", 0.8333, 0.0, 0.172], ["Si", 0.6667, 0.1667, 0.172], ["Si", 0.8333, 0.5, 0.172], ["Si", 0.0, 0.8333, 0.172], ["Si", 0.0, 0.3333, 0.172], ["C", 1.0, 0.5, 0.1862], ["C", 0.1667, 0.8333, 0.1862], ["C", 0.0, 0.0, 0.1862], ["C", 0.1667, 0.3333, 0.1862], ["C", 0.3333, 0.6667, 0.1862], ["C", 0.3333, 0.1667, 0.1862], ["C", 0.5, 0.5, 0.1862], ["C", 0.6667, 0.8333, 0.1862], ["C", 0.5, 1.0, 0.1862], ["C", 0.6667, 0.3333, 0.1862], ["C", 0.8333, 0.6667, 0.1862], ["C", 0.8333, 0.1667, 0.1862], ["Si", 1.0, 0.5, 0.2293], ["Si", 0.1667, 0.8333, 0.2293], ["Si", 0.0, 0.0, 0.2293], ["Si", 0.1667, 0.3333, 0.2293], ["Si", 0.3333, 0.6667, 0.2293], ["Si", 0.3333, 0.1667, 0.2293], ["Si", 0.5, 0.5, 0.2293], ["Si", 0.6667, 0.8333, 0.2293], ["Si", 0.5, 1.0, 0.2293], ["Si", 0.6667, 0.3333, 0.2293], ["Si", 0.8333, 0.6667, 0.2293], ["Si", 0.8333, 0.1667, 0.2293], ["C", 0.1667, 0.6667, 0.2437], ["C", 0.3333, 0.0, 0.2437], ["C", 0.1667, 0.1667, 0.2437], ["C", 0.3333, 0.5, 0.2437], ["C", 0.5, 0.8333, 0.2437], ["C", 0.5, 0.3333, 0.2437], ["C", 0.6667, 0.6667, 0.2437], ["C", 0.8333, 0.0, 0.2437], ["C", 0.6667, 0.1667, 0.2437], ["C", 0.8333, 0.5, 0.2437], ["C", 0.0, 0.8333, 0.2437], ["C", 0.0, 0.3333, 0.2437], ["H", 0.1667, 0.6667, 0.268], ["H", 0.3333, 0.0, 0.268], ["H", 0.1667, 0.1667, 0.268], ["H", 0.3333, 0.5, 0.268], ["H", 0.5, 0.8333, 0.268], ["H", 0.5, 0.3333, 0.268], ["H", 0.6667, 0.6667, 0.268], ["H", 0.8333, 0.0, 0.268], ["H", 0.6667, 0.1667, 0.268], ["H", 0.8333, 0.5, 0.268], ["H", 0.0, 0.8333, 0.268], ["H", 0.0, 0.3333, 0.268], ["Zr", 0.2277, 0.9704, 0.8228], ["O", 0.84, 0.6724, 0.6621], ["O", 0.065, 0.264, 0.9047], ["Zr", 0.2082, 0.6537, 0.8734], ["O", 0.5183, 0.2012, 0.9], ["O", 0.6392, 0.6545, 0.7035], ["Zr", 0.9681, 0.3371, 0.9336], ["Zr", 0.3605, 0.0243, 0.6919], ["O", 0.2418, 0.7952, 0.9112], ["Zr", 0.2052, 0.5199, 0.6908], ["O", 0.6708, 0.3303, 0.9639], ["O", 0.4579, 0.7516, 0.7707], ["O", 0.5294, 0.5057, 0.9619], ["O", 0.6388, 0.321, 0.8493], ["O", 0.8208, 0.493, 0.7085], ["O", 0.778, 0.1736, 0.8392], ["O", 0.4838, 0.2277, 0.7129], ["O", 0.5533, 0.9364, 0.8919], ["O", 0.5187, 0.1338, 0.7682], ["O", 0.1744, 0.9939, 0.7103], ["Zr", 0.5209, 0.3243, 0.9349], ["O", 0.0798, 0.7706, 0.7508], ["O", 0.6749, 0.3347, 0.6621], ["O", 0.3331, 0.6751, 0.9624], ["O", 0.7632, 0.197, 0.7299], ["Zr", 0.9956, 0.7008, 0.6968], ["Zr", 0.5968, 0.0141, 0.7462], ["Zr", 0.9599, 0.2651, 0.8635], ["O", 0.3479, 0.303, 0.9076], ["Zr", 0.428, 0.8314, 0.9296], ["O", 0.5311, 0.4654, 0.742], ["Zr", 0.4597, 0.3294, 0.8656], ["O", 0.8195, 0.2482, 0.8974], ["O", 0.1053, 0.0184, 0.8999], ["Sn", 0.6174, 0.2419, 0.807], ["O", 0.7254, 0.7973, 0.8935], ["Sn", 0.4019, 0.2476, 0.7579], ["O", 0.4941, 0.5188, 0.8536], ["Sn", 0.7155, 0.6825, 0.9318], ["O", 0.6356, 0.4983, 0.9089], ["O", 0.8687, 0.8863, 0.7784], ["Sn", 0.979, 0.5585, 0.8104], ["O", 0.3319, 0.6591, 0.6597], ["Zr", 0.1639, 0.1721, 0.9303], ["O", 0.4909, 0.0091, 0.6608], ["Zr", 0.8453, 0.0006, 0.8106], ["Zr", 0.2421, 0.7209, 0.7531], ["O", 0.9394, 0.0684, 0.855], ["O", 0.2491, 0.2592, 0.7315], ["O", 0.8372, 0.1817, 0.9626], ["O", 0.3073, 0.1523, 0.6615], ["Zr", 0.0379, 0.9374, 0.7519], ["Zr", 0.4788, 0.8595, 0.8118], ["O", 0.1758, 0.7953, 0.8522], ["Zr", 0.9529, 0.314, 0.7609], ["O", 0.818, 0.3525, 0.7882], ["O", 0.1627, 0.8322, 0.9647], ["Sn", 0.532, 0.6576, 0.7403], ["Zr", 0.0423, 0.6877, 0.9331], ["O", 0.8479, 0.6679, 0.9634], ["O", 0.0031, 0.4937, 0.6621], ["O", 0.0124, 0.8976, 0.831], ["O", 0.3753, 0.703, 0.8425], ["O", 0.8316, 0.1738, 0.6609], ["O", 0.1423, 0.3265, 0.9616], ["O", 0.3304, 0.5844, 0.7269], ["O", 0.6557, 0.8429, 0.8329], ["O", 0.304, 0.1517, 0.8458], ["O", 0.6565, 0.8756, 0.7271], ["O", 0.147, 0.6533, 0.7097], ["O", 0.169, 0.3327, 0.6625], ["O", 0.3329, 0.1873, 0.9627], ["O", 0.0436, 0.5265, 0.9067], ["O", 0.3954, 0.913, 0.7261], ["O", 0.916, 0.7327, 0.9076], ["O", 0.0236, 0.3576, 0.714], ["O", 0.6733, 0.0121, 0.7879], ["Zr", 0.9492, 0.8925, 0.8742], ["O", 0.6626, 0.8108, 0.9593], ["O", 0.1644, 0.8332, 0.6625], ["Zr", 0.1411, 0.1606, 0.6947], ["O", 0.4864, 0.041, 0.8314], ["O", 0.6686, 0.8476, 0.6593], ["O", 0.9607, 0.0531, 0.7197], ["Sn", 0.5415, 0.7107, 0.8682], ["Zr", 0.8368, 0.3177, 0.6908], ["O", 0.2207, 0.0611, 0.7787], ["O", 0.3862, 0.6556, 0.9002], ["O", 0.4977, 0.9912, 0.9619], ["Zr", 0.6114, 0.4526, 0.6968], ["O", 0.4944, 0.331, 0.798], ["O", 0.9985, 0.508, 0.964], ["O", 0.8994, 0.7901, 0.718], ["O", 0.0972, 0.5213, 0.7738], ["O", 0.9827, 0.1917, 0.7886], ["Zr", 0.7966, 0.8746, 0.6945], ["O", 0.9843, 0.9987, 0.6618], ["Zr", 0.6247, 0.1317, 0.8741], ["O", 0.4969, 0.4694, 0.6614], ["O", 0.0183, 0.0162, 0.9617], ["O", 0.2882, 0.8353, 0.7939], ["O", 0.0644, 0.4706, 0.8452]]}, "definitions": "The barrier for holes is the channel's valence edge less the insulator's, and that for electrons is the insulator's conduction edge less the channel's. By our own rule, the glass's valence edge passes over one filled level for every 20 anions, which in oxides usually puts it 0.2 to 0.7 eV under the highest, and with nitrogen can put it further. Its conduction edge passes over up to as many empty levels that are spread over fewer than ten atoms.", "notes_on_the_results": {"why_null": "Most of this design's stacks have no gap, so charge can cross their interfaces and pin the line-up. The mean barriers are left null, as are those of each stack with no gap."}, "run_times": ["r²SCAN and HSE06 on the channel's crystal (8 atoms): 8 s on 16 vCPUs (Intel Xeon).", "melt, quench and vibrations of the glass with PET-MAD, 6 runs (105 atoms): 2,081 to 3,328 s each on 4 vCPUs (AMD EPYC).", "r²SCAN relaxation of the glass in the DFT code, 6 runs (105 atoms): 157 to 739 s each on 16 vCPUs (AMD EPYC, Intel Xeon).", "levels of the glass in the DFT code, once with HSE06 and twice with dielectric-dependent PBE0, 6 runs (105 atoms): 251 to 497 s each on 16 vCPUs (AMD EPYC, Intel Xeon).", "melt and quench of the insulator on the channel with PET-MAD, 10 runs (270 atoms): 1,268 to 1,880 s each on 16 vCPUs (AMD EPYC).", "r²SCAN relaxation of the stack in the DFT code, 10 runs (366 atoms): 175 to 508 s each on 16 vCPUs (AMD EPYC, Intel Xeon)."]}